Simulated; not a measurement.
{"formula": "BiScSe3", "space_group": "P2_1/m", "property": "lattice thermal conductivity", "of": {"temperature_K": 600}, "method": {"name": "the phonons' Boltzmann equation with three-phonon, four-phonon and isotope scattering, and wave-like tunnelling between branches, on forces from r²SCAN+rVV10", "program": "The DFT code, phono3py 4.13 and FourPhonon 1.3, with our own scripts for the force constants", "known_error": "In our test of r²SCAN near 300 K on 7 crystals with such strongly damped phonons, it was typically a factor of 1.4 from the measured value, and mostly too low."}, "notes": ["The crystal is taken as perfectly ordered, and any mixing of its elements on one kind of site, as in a solid solution, would usually lower the conductivity, and greatly if their masses differ widely.", "The conductivity is a mean over directions, for the perfect lattice as it is at 0 K, whether or not that survives to this temperature.", "The force constants were fitted to the forces in 142 randomly displaced supercells, with Born charges found by perturbation theory with r²SCAN.", "The strongest bonds set the cubic forces' share, which says little of a loosely held atom.", "The carriers' medians are weighted by the heat that each mode carries, and that of the free path needn't be the product of the other two. These medians follow whichever modes still carry the heat, so more scattering can raise them.", "The carriers' speed along a direction is only its part that way, and the figures that name no direction are of the mean.", "Branches are counted from the lowest at each wavevector.", "The phonons' mesh has 945 wavevectors, and a listed mode's share of the heat is that of all its equivalent wavevectors together. The modes nearest Γ also stand for the longer waves that the mesh misses, so their shares, and those of the lowest frequencies, depend on the mesh. The four-phonon rates are sampled at random, so the lifetime and share of a mode that is scattered mostly that way can be far off.", "Tunnelling between branches is in the conductivity, and is left out of the shares of the heat and of the medians.", "The grains' walls are taken to scatter every phonon. The values by axis within one grain have the bulk crystal's tunnelling.", "An element's sites are numbered in the order in which the structure lists them.", "Wavevectors q are in the reciprocal axes of the conventional cell.", "The vibrations are calculated without spin–orbit coupling, which can shift them with such heavy atoms.", "The remaining notes are on the crystal's structure and ground state.", "Without spin–orbit coupling, the gap in r²SCAN+rVV10 of a compound of Pb, Bi or Po can be far wider than the real one, as it is in PbTe and Bi₂Te₃.", "With spin–orbit coupling a gap in r²SCAN+rVV10 is usually too narrow, so it needn't be nearer the real one than the gap without."], "caution": "Some of these results are doubtful; see the notes after them.", "structure": {"cell": {"a": 6.723, "b": 3.975, "c": 10.41, "beta": 100.09}, "sites": [["Bi", "2e", 0.1511, 0.25, 0.1483], ["Sc", "2e", 0.2656, 0.25, 0.5148], ["Se", "2e", 0.5364, 0.25, 0.3467], ["Se", "2e", 0.7367, 0.25, 1.0144], ["Se", "2e", 0.9466, 0.25, 0.6388]], "relaxed_in": "r²SCAN+rVV10", "starting_structure": "a calculated one from the Alexandria database"}, "values": {"conductivity_W_per_m_K": 1.0, "conductivity_by_axis_W_per_m_K": {"a": 0.83, "b": 1.4, "c": 0.72}, "principal_conductivities_W_per_m_K": [0.6, 1.0, 1.4], "isotopically_pure_conductivity_W_per_m_K": 1.0, "conductivity_in_100_nm_grains_W_per_m_K": 0.81, "conductivity_by_axis_within_one_100_nm_grain_W_per_m_K": {"a": 0.63, "b": 1.2, "c": 0.52}, "frequency_below_which_heat_is_carried_in_100_nm_grains_cm-1": {"50%": 38, "90%": 141}, "percent_of_heat_by_the_lowest_three_branches_in_100_nm_grains": 52, "lattice_thermal_diffusivity_mm2_per_s": 0.68, "isochoric_heat_capacity_MJ_per_m3_K": 1.5, "heat_carriers": {"median_free_path_nm": 16, "median_speed_km_per_s": 1.7, "median_lifetime_ps": 9.5, "percent_of_heat_capacity_that_carries_half_the_heat": 0.66}, "heat_carriers_along_the_best_direction": {"median_speed_km_per_s": 1.3, "median_lifetime_ps": 4.5, "percent_of_heat_capacity_that_carries_half_the_heat": 1.5}, "heat_carriers_along_the_worst_direction": {"median_speed_km_per_s": 1.0, "median_lifetime_ps": 16, "percent_of_heat_capacity_that_carries_half_the_heat": 0.21}, "frequency_below_which_heat_is_carried_cm-1": {"50%": 27, "90%": 113}, "percent_of_heat_by_frequency_cm-1": {"0 to 25": 47, "25 to 50": 22, "50 to 75": 12, "75 to 100": 6, "100 to 125": 3, "125 to 150": 2, "150 to 175": 1, "175 to 200": 1, "200 to 225": 2, "over 225": 3}, "percent_of_heat_by_branch": {"1": 21, "2": 22, "3": 21, "4": 5, "5": 7, "6": 3, "7 to 30": 21}, "modes_that_carry_the_most_heat": [{"branch": 3, "at": "q = (0, 0, 1/7)", "equivalent_wavevectors": 2, "frequency_cm-1": 16, "speed_km_per_s": 3.5, "lifetime_ps": 64, "percent_of_heat": 4.5}, {"branch": 3, "at": "q = (0, 1/15, 0)", "equivalent_wavevectors": 2, "frequency_cm-1": 21, "speed_km_per_s": 3.6, "lifetime_ps": 28, "percent_of_heat": 2.8}, {"branch": 2, "at": "q = (0, 1/15, 1/7)", "equivalent_wavevectors": 4, "frequency_cm-1": 15, "speed_km_per_s": 2.1, "lifetime_ps": 49, "percent_of_heat": 2.6}, {"branch": 3, "at": "q = (1/9, 0, 0)", "equivalent_wavevectors": 2, "frequency_cm-1": 19, "speed_km_per_s": 3.2, "lifetime_ps": 34, "percent_of_heat": 2.6}, {"branch": 1, "at": "q = (1/9, 0, 0)", "equivalent_wavevectors": 2, "frequency_cm-1": 9, "speed_km_per_s": 2.0, "lifetime_ps": 72, "percent_of_heat": 2.1}, {"branch": 2, "at": "q = (1/9, 1/15, 0)", "equivalent_wavevectors": 4, "frequency_cm-1": 16, "speed_km_per_s": 1.9, "lifetime_ps": 44, "percent_of_heat": 1.9}, {"branch": 2, "at": "q = (1/9, 0, 0)", "equivalent_wavevectors": 2, "frequency_cm-1": 11, "speed_km_per_s": 1.8, "lifetime_ps": 72, "percent_of_heat": 1.8}, {"branch": 1, "at": "q = (1/9, 0, −1/7)", "equivalent_wavevectors": 2, "frequency_cm-1": 10, "speed_km_per_s": 1.9, "lifetime_ps": 69, "percent_of_heat": 1.8}], "heat_capacity_weighted_anharmonic_linewidth_percent_of_frequency": 5.7, "cubic_forces_at_classical_thermal_displacements_percent_of_harmonic": 28, "four_phonon_percent_of_heat_carrying_phonons_scattering": 16, "tunnelling_percent_of_conductivity": 18}, "ground_state": {"method": "r²SCAN+rVV10", "program": "dft", "energy_above_hull_meV_per_atom": 35, "magnetic_order": "none"}, "notes_on_the_results": {"notes": ["The direction of the lowest principal value lies 32° from c.", "The conductivity would be 16% higher without four-phonon scattering, and 1% lower in the relaxation-time approximation.", "Our own correction for the longest sound waves, which phono3py's mesh samples poorly, gives 12% of the conductivity.", "Tunnelling isn't calculated again for the mean values without four-phonon scattering, with one isotope of each element and in grains, but is held at 0.19 W/(m K).", "By the fitted force constants, the lowest optical mode at Γ is 36 cm⁻¹, with 70% of its kinetic energy on Bi and 28% on Se (25% on Se2); and the lowest mode of the waves that double the cell, at q = (0, 0, 1/2), is 17 cm⁻¹, with 54% of its kinetic energy on Se (19% on Se3 and 18% on Se2), 35% on Bi and 11% on Sc. Under 40 cm⁻¹ the fit can be off by tens of cm⁻¹, and can hide a weak instability.", "At 600 K its phonons are strongly damped. Heat then also shifts their frequencies, which is left out, and can change the value by a third or more.", "A separate calculation of its harmonic spectrum, by frozen waves, found no imaginary mode at its own wavevectors."]}, "run_times": {"this_property": ["Drawing of randomly displaced supercells: 1 s on 4 vCPUs (Intel Xeon).", "r²SCAN+rVV10 single point, 146 runs: from 8 s (30 atoms, 8 k-points) to 57 s (50 atoms, 24 k-points) on 16 vCPUs (AMD EPYC), summing to 44 min.", "r²SCAN DFPT permittivity and Born charges with their ground state (10 atoms, 80 k-points, further k-points of its own for the field's response): 34 s on 16 vCPUs (AMD EPYC).", "phono3py and FourPhonon, phonon Boltzmann transport with three-phonon scattering and randomly sampled four-phonon processes, after a fit of force constants to given forces (10 atoms, 945 three-phonon q-points): 5.7 min on 16 vCPUs (AMD EPYC).", "Together these used 13 vCPU-hours."]}}